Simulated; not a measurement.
{"compound": "SiCl4", "formula": "Cl4Si", "g_per_mol": 169.9, "smiles": "Cl[Si](Cl)(Cl)Cl", "crystal": "This packing is hypothetical. The start is the measured structure of GeCl4 (at 193 K, Merz and Driess, 2002, doi:10.1107/S0108270102010351; COD 2012797), with its Ge replaced by Si. A real crystal of the compound, if there is one, may pack or join in another way, which would probably make it less volatile. As it's used here, it's in P2_1/c and is made of molecules, with 4 Cl4Si in a primitive cell.", "method": "Plane-wave PAW DFT in VASP 6.6.1, at 520 eV, without spin–orbit coupling. rev-vdW-DF2 relaxed the crystal, with its cell and in its starting symmetry unless a mode at Γ proved clearly unstable, and the free molecule. r²SCAN-D4, r²SCAN+rVV10 and, in all but the dearest crystals, PBE0-D4 are single points on those structures. The compound is taken to stay this crystal and to evaporate whole: melting, other crystal forms, the loss of a ligand and decomposition weren't calculated, so a value doesn't show that it can be sublimed. Each molecule is in a cube that keeps it over 9 Å from its images, with a dipole correction. The crystal's k-mesh is 3×2×2 for its energies, in a primitive cell of 6.3×9.5×9.6 Å. PBE0's exact exchange is cut off at 7 Å in both phases. No larger or smaller molecule was tried in the vapour. Every method shares rev-vdW-DF2's harmonic vibrations. The crystal has no thermal expansion or disorder, which overstates the entropy of sublimation and the pressure. The gas is ideal, with one conformer and any mirror image. Above its melting point the real pressure is the liquid's, which is lower. The vibrations come from finite differences, of 0.015 Å in the gas and 0.015 Å in the crystal, in a cell of 40 atoms at one k-point, with Phonopy and no dipole–dipole correction. Imaginary modes count as real, and none as under 8 cm⁻¹.", "known_errors": ["In a check against measurements, rev-vdW-DF2 met our marks for enthalpies and temperatures, but missed our mark for changes between like compounds. They're mostly halides, carbonyls, cyclopentadienyls and β-diketonates, with no amide or alkoxide. Some vibrations, single points and gases' shapes were redone after its first scores.", "On 69 measured crystals the enthalpy's mean error was 13% in rev-vdW-DF2, 13% in r²SCAN-D4, 19% in r²SCAN+rVV10 and 11% in PBE0-D4, with biases of +8%, +3%, +17% and +3%. Part of that is the measurements', as two of one compound differ by 13% on average, in the 39 that have several. In rev-vdW-DF2 the change between 92 like pairs was off by 14 kJ/mol (81% of its mean size), with the right sign in 40 of the 53 changes of 10 kJ/mol or more.", "On 29, the kelvins at which a measured pressure is reached were off by 8%, 12%, 8% and 12%, in that order of methods, and the pressures by a mean 1.0, 1.6, 1.0 and 1.7 powers of ten. For the 16 metal-organics, hypothetical packings included, log10 of the calculated pressure over the measured one averaged +1.2, +1.9, +0.1 and +2.4, and 9 M(acac)3's entropies of sublimation were 12 to 20% too high, which r²SCAN+rVV10's high enthalpies offset.", "Hypothetical packings were off by 24% in 25 enthalpies and 15% in 6 temperatures, in rev-vdW-DF2. The worst temperature, ZrBr4's, was off by -44%.", "A second DFT program, our DFT code, repeated 44 early crystals' static energies on the same structures. It differed by a mean 1.5% in r²SCAN+rVV10, but was always lower in rev-vdW-DF2: by 4 to 7% for compounds with carbon, and by up to 18% for halides.", "In small crystals, 680 eV (six tested) or finer grids (five) moved the static energies by 0.6% at most. Another 3 Å on the least vacuum and the mesh's least repeat (eleven) moved them by up to 0.3%, or 2% in SbI3. A larger cell for the vibrations moved six crystals' entropies by up to 1.6%, and their lowest optical modes by up to 7%, but in 39 whose first cell had forces of over 0.04 eV/Å it moved the entropy by up to 6%, and in 17 of those a low mode by 10 to 58%. ", "For a random 30 early molecules of over 35 atoms, a longer search of the gas's shapes, from another seed, gained at most 0.6 kJ/mol (0.3% of the static energy). "], "spin": {"net_unpaired_electrons": "0", "about": "No other spin of the crystal's own molecule was calculated."}, "sublimation": [{"change": "SiCl4, crystal → SiCl4, gas", "static_energy_kJ_per_mol": {"rev-vdW-DF2": 50.1, "r²SCAN-D4": 44.1, "r²SCAN+rVV10": 48.5, "PBE0-D4": 53.2, "range": "9.1 kJ/mol, 19% of their mean size"}, "enthalpy_at_298_K_kJ_per_mol": {"rev-vdW-DF2": 45.2, "r²SCAN-D4": 39.1, "r²SCAN+rVV10": 43.5, "PBE0-D4": 48.3, "range": "9.2 kJ/mol, 21% of their mean size"}, "entropy_at_298_K_and_1_bar_J_per_mol_K": 151, "zero_point_change_kJ_per_mol": -1.7}], "vapour_pressure_over_the_crystal": {"°C": [-100, -50, 0, 25], "log10_Pa": {"rev-vdW-DF2": [-0.9, 2.3, 4.2, 5.0], "r²SCAN-D4": [0.9, 3.7, 5.4, 6.0], "r²SCAN+rVV10": [-0.4, 2.6, 4.5, 5.2], "PBE0-D4": [-1.8, 1.5, 3.6, 4.4], "range": [2.7, 2.2, 1.8, 1.6]}, "K_at_which_it_is_133_Pa_(1_Torr)": {"rev-vdW-DF2": 221, "r²SCAN-D4": 192, "r²SCAN+rVV10": 213, "PBE0-D4": 235, "range": "43 K, 20% of their mean size"}}, "parts_of_the_first_static_energy_kJ_per_mol": {"parting_the_rigid_molecules_in_rev-vdW-DF2": 50.2, "their_relaxing_in_the_gas_in_rev-vdW-DF2": 0.0, "the_D4_term_of_r²SCAN-D4": 30.6, "the_D4_term_of_PBE0-D4": 62.1}, "in_rev-vdW-DF2": {"mean_bonds_Å": {"relaxed_crystal": {"Si–Cl": 2.035}, "gas": {"Si–Cl": 2.034}}, "crystal": {"density_g_per_cm3": 2.018, "short_contacts_between_molecules_Å": {"Cl···Si": 4.01, "Cl···Cl": 3.67}, "lowest_optical_modes_at_Γ_cm-1": "34 39 39 41 43 45 47 48 53 54 56 56", "space_group": "P2_1/c", "hall_symbol": "-P 2ybc", "cell_Å_and_degrees": [9.488, 6.314, 9.553, 90.0, 102.349, 90.0], "fractional_sites": "Cl 0.8032 0.9235 0.4685; Cl 0.9254 0.0718 0.8063; Cl 0.5841 0.9220 0.6973; Cl 0.6933 0.3787 0.5846; Si 0.7517 0.0744 0.6390"}, "gas": {"SiCl4": {"search": "The learned potential OrbMol-v2 relaxed 8 shaken starts, with any groups turned, and no other isomer tried. DFT relaxed the shape that it has in the crystal's start, and the potential's lowest. They ended within 0.3 kJ/mol.", "dipole_D": 0.0, "symmetry_within_0.3_Å": {"symmetry_number": 12}, "lowest_modes_cm-1": "138 138 208 208 208 397 590 590 590", "structure_Å": "Cl -1.137 -1.113 -1.267; Cl 0.859 -1.216 1.385; Cl -1.174 1.372 0.936; Cl 1.452 0.957 -1.055; Si 0.000 0.000 0.000"}}}, "run_times": ["r²SCAN single point on a molecule, to choose its spin, in VASP (5 atoms): 30 s on 16 vCPUs (AMD EPYC).", "rev-vdW-DF2 relaxation of a crystal and its cell in VASP (20 atoms): 93 s on 16 vCPUs (Intel Xeon).", "rev-vdW-DF2 force constants of a crystal by finite differences in VASP (40 atoms): 463 s on 16 vCPUs (Intel Xeon).", "phonons and free energies from the force constants, in Phonopy (20 atoms): 2 s on 4 vCPUs (AMD EPYC).", "single points on a crystal, up to r²SCAN+rVV10, in VASP (20 atoms): 98 s on 16 vCPUs (AMD EPYC).", "single points on a crystal, up to PBE0, in VASP (20 atoms): 655 s on 16 vCPUs (AMD EPYC).", "rev-vdW-DF2 single point on a molecule in its crystal's shape, in VASP (5 atoms): 47 s on 16 vCPUs (AMD EPYC).", "a search of a molecule's shapes, with the learned potential OrbMol-v2 (5 atoms): 11 s on 8 vCPUs (AMD EPYC).", "rev-vdW-DF2 relaxation of a molecule in VASP, 2 runs (5 atoms): 97 to 140 s each on 16 vCPUs (Intel Xeon).", "rev-vdW-DF2 force constants of a molecule by finite differences in VASP (5 atoms): 258 s on 16 vCPUs (Intel Xeon).", "single points on a molecule, up to r²SCAN+rVV10, in VASP (5 atoms): 106 s on 16 vCPUs (AMD EPYC).", "single points on a molecule, up to PBE0, in VASP (5 atoms): 92 s on 16 vCPUs (Intel Xeon)."]}